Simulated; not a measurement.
{"formula": "MgSn2Se4", "space_group": "C2", "property": "Mössbauer parameters", "of": {"nucleus": "119Sn"}, "method": {"name": "r²SCAN+rVV10", "program": "dft", "known_error": "In our tests its isomer shifts missed 27 measured ones by 0.12 mm/s on average, and its splittings were typically a quarter off, and too large for tin(II)."}, "notes": ["The parameters are for atoms at rest. Velocities are for the γ ray of 23.87 keV. The splitting has the sign of eQVzz, for the excited level's tabulated quadrupole moment Q of −132 mb (Stone, IAEA, INDC(NDS)-0833, 2021). A site's number counts its element's sites in the structure's order.", "The isomer shift is against CaSnO₃ or SnO₂, from the density at the nucleus by a straight line that is fitted to the measured shifts of 27 sites. How well it ranks similar crystals hasn't been tested.", "Spin–orbit coupling is left out, which can move the gradients at and beside Sn. In our tests it moved some heavy elements' by next to nothing, and Bi's in Bi₂Se₃ by over half.", "Where the asymmetry is near 1, the signs and Vzz's axis say little."], "caution": "The crystal's structure or ground state is in some doubt; see the notes after the results.", "values": {"sites": {"Sn1": {"isomer_shift_mm_per_s": 3.72, "quadrupole_splitting_mm_per_s": 0.21, "Vzz_1e21_V_per_m2": -2.43, "asymmetry": 0.5, "Vzz_axis": "along b"}, "Sn2": {"isomer_shift_mm_per_s": 1.6, "quadrupole_splitting_mm_per_s": 0.73, "Vzz_1e21_V_per_m2": -7.82, "asymmetry": 0.92, "Vzz_axis": "at 31° to its shortest bond (to Se)"}}, "mean_isomer_shift_mm_per_s": 2.66}, "structure": {"cell": {"a": 8.524, "b": 9.192, "c": 6.537, "beta": 126.54}, "sites": [["Mg", "2a", 0, 0, 0], ["Sn", "2a", 0, 0.444, 0], ["Sn", "2b", 0, 0.7532, 0.5], ["Se", "4c", 0.223, 0.6526, 0.9591], ["Se", "4c", 0.2285, 0.8954, 0.4506]], "relaxed_in": "r²SCAN+rVV10", "starting_structure": "a calculated one from the Alexandria database"}, "ground_state": {"method": "r²SCAN+rVV10", "program": "dft", "energy_above_hull_meV_per_atom": 130, "magnetic_order": "none"}, "notes_on_the_results": {"notes": ["By Löwdin's projections, Sn1's valence shell holds 1.89 s and 1.71 p electrons, of which the p orbital along the axis of Vzz holds 0.60 electrons, and the two across it 0.55 each on average; Sn2's valence shell holds 1.27 s and 2.07 p electrons, of which the p orbital along the axis of Vzz holds 0.69 electrons, and the two across it 0.69 each on average. These counts move charge from anions to cations, so they compare only between sites with like neighbours, and to about 0.03 electron. In our tests an imbalance of under 0.2 electron followed the gradient poorly. In a few test crystals an s electron was worth about +3.6 mm/s of shift, and a p electron −0.4.", "The remaining notes are on the crystal's structure and ground state.", "At its size, the gap in r²SCAN+rVV10 is typically 20 to 40% too narrow, by our tests, and can be under half the real one."]}, "run_times": {"this_property": ["r²SCAN+rVV10 single point with electric field gradients (7 atoms, 192 k-points): 41 s on 4 vCPUs (Intel Xeon).", "r²SCAN+rVV10 single point (7 atoms, 192 k-points): 41 s on 4 vCPUs (AMD EPYC).", "Together these used 5.5 vCPU-minutes."]}}